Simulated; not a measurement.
{"material": "amorphous Ca₀.₈Si₀.₂O₁.₂ on monolayer WSe₂", "family": "amorphous insulators on monolayer channels", "design": {"channel": "WSe2", "host": "Ca", "guest": "Si", "share": 0.2, "nitrogen": 0}, "what": "one cell of amorphous Ca₀.₈Si₀.₂O₁.₂", "formula": "Ca40O60Si10", "method": "Quenched from the melt with the learned potential PET-MAD, which also gave the vibrations, and relaxed with its cell in r²SCAN (our DFT code). The gap with vibrations is from one snapshot, so its difference from the gap at rest is noisy. A gap is at Γ. It passes over one filled level for every 20 anions, and up to as many empty ones that are spread over fewer than ten atoms. Our DFT code is version 0.2.0, and VASP is version 6.6.1, in our patched build r10. PET-MAD gives forces in two ways, as the gradient of its energy and by a quicker direct prediction, which needn't agree with it. This cell was quenched with the gradient, and the glasses in the method's own check against measurements with the direct forces. The optical permittivity is from r²SCAN in VASP.", "check_against_measurements": {"summary": "This method failed its check, against 20 barriers for holes by photoemission on MoS₂ and WS₂ of one or more layers. A change of insulator was 1.31 eV off (root mean square), where 0.5 was allowed and predicting no change gives 1.28. The values were 1.0 eV off, and the worst, one each of TiO₂ and ZnO, 2.5 eV. Three changes of channel on silica were 0.95 eV off, against 0.57. Six conduction edges by internal photoemission were from 0.4 eV too low to 1.4 eV too high. These figures are from before hydrogen was tethered to the anions in the melt. The channel's gap, which the barrier for electrons subtracts, is unchecked, as are the density, the permittivity and the bonds.", "properties": {}}, "caveats": ["By our own rule, a cell is partly crystallised if its cations' strongest Bragg peak is over half a perfect crystal's. Glassy ones have 0.15 to 0.4 of it, and some lie between.", "The hybrid's gaps of these glasses can miss those of real films by about 2 eV either way. Silica's is 9.9 eV against a measured 8.9 (Afanas'ev and Stesmans, 2000)."], "quench_ps": 14.1, "partly_crystallised": false, "density_g_cm3": 2.884, "optical_permittivity_zz": 2.984, "gap_ev": {"r2scan": 3.605, "hse06": 4.599, "dielectric_dependent_pbe0": 6.074, "dielectric_dependent_pbe0_with_vibrations": 5.595}, "cations": {"Ca": {"anions_around": 5.575, "median_bond_angstrom": 2.374}, "Si": {"anions_around": 4.0, "median_bond_angstrom": 1.633}}, "largest_force_left_ev_angstrom": 0.023, "structure_from_learned_potential": {"lattice_angstrom": [[11.841, 0.0, 0.0], [0.0, 11.841, 0.0], [0.0, 0.0, 11.841]], "sites_fractional": [["Ca", 0.8329, 0.532, 0.3914], ["O", 0.7508, 0.2328, 0.3594], ["O", 0.0158, 0.5589, 0.8491], ["Ca", 0.4325, 0.9048, 0.2407], ["O", 0.7977, 0.4343, 0.5573], ["Ca", 0.4651, 0.7718, 0.7432], ["O", 0.1737, 0.0875, 0.5995], ["O", 0.1648, 0.9405, 0.4276], ["Ca", 0.9235, 0.5829, 0.6855], ["O", 0.0322, 0.9937, 0.1026], ["Si", 0.9242, 0.9188, 0.1365], ["O", 0.534, 0.8323, 0.0999], ["Si", 0.4057, 0.1527, 0.4405], ["Ca", 0.54, 0.2274, 0.0062], ["O", 0.7729, 0.0136, 0.7417], ["Ca", 0.0241, 0.378, 0.2339], ["Si", 0.6597, 0.9689, 0.8174], ["Ca", 0.6923, 0.92, 0.0569], ["Si", 0.7902, 0.2863, 0.2361], ["O", 0.7273, 0.6077, 0.0725], ["Ca", 0.0252, 0.193, 0.0456], ["O", 0.3836, 0.3525, 0.0185], ["O", 0.1208, 0.1256, 0.8951], ["Ca", 0.6464, 0.3192, 0.5077], ["O", 0.1236, 0.3873, 0.9302], ["Ca", 0.3979, 0.4691, 0.3649], ["O", 0.9982, 0.4397, 0.4032], ["Ca", 0.4071, 0.7213, 0.9969], ["O", 0.3279, 0.3481, 0.7454], ["Ca", 0.3138, 0.0108, 0.725], ["O", 0.8036, 0.7098, 0.2894], ["O", 0.4345, 0.6095, 0.2137], ["Ca", 0.4555, 0.4678, 0.876], ["Ca", 0.6983, 0.6645, 0.8981], ["Ca", 0.6617, 0.5547, 0.6238], ["O", 0.1618, 0.2767, 0.1457], ["Ca", 0.1685, 0.4621, 0.7608], ["Ca", 0.3039, 0.1633, 0.1848], ["O", 0.8813, 0.8823, 0.4317], ["O", 0.1487, 0.6851, 0.5953], ["O", 0.2685, 0.1487, 0.4062], ["Si", 0.5406, 0.691, 0.46], ["Ca", 0.1996, 0.7409, 0.7734], ["O", 0.4176, 0.634, 0.4841], ["O", 0.0707, 0.321, 0.6644], ["Ca", 0.4957, 0.2429, 0.7308], ["Ca", 0.2822, 0.776, 0.4829], ["O", 0.4179, 0.1442, 0.5763], ["O", 0.0469, 0.1358, 0.4161], ["O", 0.8968, 0.3719, 0.9291], ["Ca", 0.9513, 0.3067, 0.5209], ["Ca", 0.4351, 0.9904, 0.9842], ["O", 0.6857, 0.2635, 0.1475], ["Ca", 0.7408, 0.4228, 0.0398], ["O", 0.7031, 0.0279, 0.5272], ["O", 0.9847, 0.6887, 0.414], ["Ca", 0.7526, 0.8452, 0.5738], ["O", 0.8183, 0.9816, 0.1942], ["O", 0.8123, 0.422, 0.2358], ["O", 0.3616, 0.8685, 0.6157], ["O", 0.4003, 0.1278, 0.8591], ["Ca", 0.0399, 0.1376, 0.7269], ["Ca", 0.5902, 0.15, 0.2742], ["O", 0.466, 0.2643, 0.385], ["Si", 0.9069, 0.7775, 0.3477], ["O", 0.6286, 0.0474, 0.9244], ["Si", 0.1573, 0.0732, 0.4634], ["O", 0.7681, 0.5489, 0.7732], ["Ca", 0.2657, 0.2516, 0.9024], ["Ca", 0.8972, 0.6565, 0.1201], ["O", 0.5459, 0.4134, 0.6364], ["Si", 0.3009, 0.6459, 0.2153], ["Si", 0.0049, 0.4576, 0.9449], ["O", 0.2551, 0.6544, 0.0864], ["O", 0.9077, 0.2255, 0.2019], ["Ca", 0.1336, 0.5546, 0.4436], ["O", 0.0045, 0.5049, 0.0755], ["Ca", 0.6164, 0.6772, 0.2159], ["Ca", 0.1579, 0.9012, 0.2371], ["O", 0.8868, 0.1355, 0.598], ["Ca", 0.3817, 0.5092, 0.6311], ["O", 0.2809, 0.9809, 0.1232], ["Ca", 0.2403, 0.2793, 0.5879], ["O", 0.618, 0.357, 0.8954], ["O", 0.3114, 0.5931, 0.7869], ["O", 0.5343, 0.8025, 0.3804], ["O", 0.3308, 0.861, 0.8753], ["Ca", 0.872, 0.0713, 0.3737], ["O", 0.2826, 0.765, 0.2844], ["O", 0.4621, 0.0432, 0.3798], ["Ca", 0.1647, 0.9566, 0.9546], ["O", 0.7106, 0.8528, 0.8701], ["O", 0.8837, 0.8379, 0.0325], ["O", 0.6832, 0.2083, 0.6643], ["O", 0.6238, 0.5901, 0.4141], ["Ca", 0.5159, 0.9485, 0.5384], ["O", 0.5606, 0.9458, 0.7284], ["O", 0.5229, 0.6454, 0.8722], ["Ca", 0.0337, 0.8324, 0.5716], ["O", 0.2738, 0.4368, 0.5009], ["O", 0.0809, 0.8973, 0.7798], ["Ca", 0.2313, 0.4481, 0.0825], ["O", 0.5928, 0.736, 0.5832], ["O", 0.9781, 0.8261, 0.233], ["O", 0.885, 0.766, 0.6692], ["Ca", 0.7613, 0.3616, 0.7762], ["O", 0.4836, 0.099, 0.1379], ["Si", 0.7594, 0.1008, 0.6294], ["Ca", 0.9057, 0.8613, 0.8298], ["O", 0.2354, 0.5381, 0.2746]]}, "structure_after_r2scan": {"lattice_angstrom": [[12.014, 0.357, -0.078], [0.357, 11.778, -0.293], [-0.078, -0.293, 11.591]], "sites_fractional": [["Ca", 0.8472, 0.5383, 0.4014], ["O", 0.7523, 0.2166, 0.3715], ["O", 0.9815, 0.5568, 0.9068], ["Ca", 0.4386, 0.8999, 0.2186], ["O", 0.7999, 0.4368, 0.58], ["Ca", 0.488, 0.8072, 0.7353], ["O", 0.1724, 0.1135, 0.5916], ["O", 0.1902, 0.9775, 0.3913], ["Ca", 0.9123, 0.5444, 0.7097], ["O", 0.0246, 0.9789, 0.0771], ["Si", 0.9201, 0.9074, 0.1116], ["O", 0.5381, 0.8048, 0.0724], ["Si", 0.4026, 0.1747, 0.4463], ["Ca", 0.5441, 0.209, 0.0207], ["O", 0.7714, 0.0031, 0.7315], ["Ca", 0.0176, 0.3268, 0.2685], ["Si", 0.6557, 0.9814, 0.8064], ["Ca", 0.677, 0.9316, 0.0616], ["Si", 0.7798, 0.2726, 0.2486], ["O", 0.7255, 0.5938, 0.078], ["Ca", 0.0115, 0.1845, 0.0341], ["O", 0.3684, 0.313, 0.0697], ["O", 0.1223, 0.119, 0.8762], ["Ca", 0.6571, 0.3291, 0.5142], ["O", 0.1157, 0.3798, 0.9495], ["Ca", 0.4128, 0.4696, 0.3942], ["O", 0.0048, 0.434, 0.4227], ["Ca", 0.3651, 0.7171, 0.9473], ["O", 0.3277, 0.3775, 0.7904], ["Ca", 0.334, 0.0424, 0.7142], ["O", 0.804, 0.7285, 0.2884], ["O", 0.4638, 0.587, 0.2436], ["Ca", 0.4324, 0.4514, 0.9517], ["Ca", 0.6526, 0.673, 0.9236], ["Ca", 0.6581, 0.5775, 0.6452], ["O", 0.1491, 0.247, 0.1493], ["Ca", 0.1594, 0.4991, 0.8135], ["Ca", 0.3105, 0.1654, 0.1865], ["O", 0.9171, 0.885, 0.4087], ["O", 0.1796, 0.7168, 0.5421], ["O", 0.2681, 0.1899, 0.4084], ["Si", 0.5488, 0.7034, 0.4677], ["Ca", 0.223, 0.7918, 0.7117], ["O", 0.4425, 0.6393, 0.5089], ["O", 0.0635, 0.4044, 0.6748], ["Ca", 0.4991, 0.2572, 0.7426], ["Ca", 0.306, 0.7938, 0.4476], ["O", 0.4107, 0.1667, 0.585], ["O", 0.0498, 0.1677, 0.4069], ["O", 0.8932, 0.3495, 0.9457], ["Ca", 0.9555, 0.3141, 0.5461], ["Ca", 0.4347, 0.9869, 0.9722], ["O", 0.6724, 0.255, 0.1635], ["Ca", 0.7366, 0.4096, 0.0589], ["O", 0.7071, 0.0125, 0.5111], ["O", 0.9968, 0.6756, 0.3816], ["Ca", 0.7596, 0.8153, 0.4974], ["O", 0.8228, 0.9733, 0.1864], ["O", 0.7982, 0.407, 0.2633], ["O", 0.3658, 0.8841, 0.605], ["O", 0.4078, 0.1412, 0.87], ["Ca", 0.033, 0.0766, 0.7137], ["Ca", 0.5971, 0.1337, 0.2926], ["O", 0.4769, 0.2723, 0.3959], ["Si", 0.9256, 0.7738, 0.3192], ["O", 0.6466, 0.0598, 0.9233], ["Si", 0.1657, 0.1048, 0.4494], ["O", 0.7531, 0.556, 0.8036], ["Ca", 0.257, 0.2467, 0.9181], ["Ca", 0.8972, 0.6453, 0.0845], ["O", 0.5598, 0.4202, 0.6541], ["Si", 0.336, 0.6212, 0.2072], ["Si", 0.9915, 0.4378, 0.9754], ["O", 0.3155, 0.5832, 0.07], ["O", 0.893, 0.206, 0.1993], ["Ca", 0.1444, 0.5498, 0.4487], ["O", 0.994, 0.4727, 0.1148], ["Ca", 0.6252, 0.6725, 0.2212], ["Ca", 0.1628, 0.9023, 0.2136], ["O", 0.8866, 0.1212, 0.5889], ["Ca", 0.3913, 0.5323, 0.6797], ["O", 0.2858, 0.9815, 0.1036], ["Ca", 0.2305, 0.3144, 0.6171], ["O", 0.5979, 0.3546, 0.9203], ["O", 0.2633, 0.6417, 0.8052], ["O", 0.5221, 0.8047, 0.3774], ["O", 0.3278, 0.8856, 0.8523], ["Ca", 0.8898, 0.0713, 0.366], ["O", 0.3003, 0.7576, 0.2356], ["O", 0.4481, 0.0562, 0.3783], ["Ca", 0.1621, 0.9534, 0.9381], ["O", 0.6749, 0.8494, 0.8439], ["O", 0.8673, 0.8319, 0.0052], ["O", 0.6845, 0.2019, 0.6583], ["O", 0.6528, 0.6161, 0.4276], ["Ca", 0.5208, 0.9607, 0.5309], ["O", 0.5461, 0.9921, 0.7255], ["O", 0.4974, 0.6397, 0.8254], ["Ca", 0.0184, 0.8024, 0.5539], ["O", 0.2926, 0.451, 0.5295], ["O", 0.0493, 0.8901, 0.7477], ["Ca", 0.2068, 0.4265, 0.1224], ["O", 0.6007, 0.7718, 0.5829], ["O", 0.9858, 0.8075, 0.1965], ["O", 0.8708, 0.7237, 0.6298], ["Ca", 0.7274, 0.3711, 0.7842], ["O", 0.5216, 0.0532, 0.1388], ["Si", 0.7607, 0.089, 0.6175], ["Ca", 0.8749, 0.8297, 0.7997], ["O", 0.2591, 0.5407, 0.2829]]}, "run_times": ["r²SCAN and HSE06 on the channel in our DFT code, 2 runs (3 to 12 atoms): 24 to 45 s each on 16 vCPUs (AMD EPYC, Intel Xeon).", "melt and quench of the film with PET-MAD, 16 runs (144 atoms): 2,120 to 3,485 s each on 4 vCPUs (AMD EPYC).", "relaxation of the sheet on the film with PET-MAD and D3, 16 runs (180 atoms): 430 to 1,348 s each on 4 vCPUs (AMD EPYC).", "r²SCAN+rVV10 relaxation of the stack in our DFT code, 16 runs (180 atoms): 93 to 253 s each on 16 vCPUs (AMD EPYC, Intel Xeon).", "melt, quench and vibrations of the glass with PET-MAD, on its energy's gradient, 6 runs (110 atoms): 2,086 to 2,393 s each on 4 vCPUs (Intel Xeon).", "r²SCAN relaxation of the glass in our DFT code, 6 runs (110 atoms): 94 to 356 s each on 16 vCPUs (AMD EPYC, Intel Xeon).", "levels of the glass in our DFT code, once with HSE06 and twice with dielectric-dependent PBE0, 6 runs (110 atoms): 266 to 454 s each on 16 vCPUs (AMD EPYC, Intel Xeon)."]}